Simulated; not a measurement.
{"formula": "GaBF4", "space_group": "Pnma", "property": "refractive index and optical absorption", "method": {"name": "r²SCAN by independent particles, moved to HSE06's gap, without excitons, local fields, phonons or spin–orbit coupling", "program": "dft", "known_error": "In our tests on 54 crystals with direct gaps over 1.2 eV, it missed the refractive index measured below the gap by 3% on average, while Abbe numbers were about a quarter too high, and absorption near the edge was often only half the measured."}, "notes": ["The onsets rest on HSE06's gap, which is too narrow in such halides, and leave out excitons, which lower a real edge and so take back part of that error. In our tests on five, that gap lay from 1.5 eV under the measured edge of absorption to 0.3 above it.", "Coordinates of k are in the reciprocal axes of the conventional cell.", "The remaining notes are on the crystal's structure and ground state.", "The gap of a halide in r²SCAN is typically 25 to 35% too narrow, by our tests."], "values": {"refractive_index_at_long_wavelengths": 1.56, "electronic_permittivity": 2.42, "refractive_index_at_589_nm": 1.58, "refractive_index_at_589_nm_by_polarisation": {"along a": 1.58, "along b": 1.58, "along c": 1.57}, "birefringence_at_long_wavelengths": 0.01, "birefringence_at_589_nm": 0.012, "abbe_number": 35, "onset_of_direct_absorption_at_1_per_μm_eV": 6.31, "onset_above_band_gap_eV": 0.17, "onset_of_direct_absorption_at_10_per_μm_eV": 6.42, "direct_absorption_at_589_nm_per_μm": 0, "efficiency_of_an_ideal_solar_cell_0.5_μm_thick_by_direct_absorption_percent": 0.0}, "structure": {"cell": {"a": 8.698, "b": 5.434, "c": 7.098}, "sites": [["Ga", "4c", 0.1929, 0.25, 0.1842], ["B", "4c", 0.076, 0.25, 0.6778], ["F", "4c", 0.1923, 0.25, 0.5396], ["F", "4c", 0.4312, 0.25, 0.9039], ["F", "8d", 0.0943, 0.0388, 0.791]], "relaxed_in": "r²SCAN", "starting_structure": "a calculated one from the Alexandria database"}, "ground_state": {"method": "r²SCAN", "program": "dft", "energy_above_hull_meV_per_atom": 11, "magnetic_order": "none"}, "notes_on_the_results": {"notes": ["Every transition is moved up by 0.77 eV, which makes the least direct gap 6.15 eV, as in HSE06. That is also its band gap, to within 0.02 eV.", "The transition across r²SCAN's least direct gap, at the zone-boundary point k = (0, 0.5, 0.5), is weak: its Kane energy 2|p|²/m is 0.02 eV, as a mean over polarisations (0.05 along a, 0.00 along b and 0.00 along c). Several states lie at each end, and the Kane energy is summed over those at one end. The first transition at that point whose mean Kane energy is 1 eV or more lies 0.18 eV higher.", "Some polarisation reaches 1 per μm at 6.30 eV, and at 6.40 eV all of them do, a spread of 0.10 eV. By axis, it is first reached at 6.40 eV along a, 6.30 eV along b and 6.31 eV along c.", "Up to 13 eV, the mean ε₂, smoothed, has peaks of 4.3 at 7.1 eV, 4.6 at 7.9 eV and 1.5 at 9.7 eV."]}, "run_times": {"this_property": ["HSE06 single point with band energies (24 atoms, 24 k-points, bands at 7 k-points): 39 s on 16 vCPUs (AMD EPYC).", "r²SCAN single point with independent-particle optics, 2 runs (24 atoms, 48 k-points): 22 s (1 k-point for the optics, 46 empty bands) and 7.3 min (72 empty bands) on 4 vCPUs (AMD EPYC).", "Together these used 41 vCPU-minutes."]}}